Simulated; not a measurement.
{"material": "amorphous SiO₂/largely crystalline HfO₂ with an oxide layer of 75% Ga and 25% Eu", "family": "dipole layers between amorphous silica and largely crystalline hafnia", "design": {"dopant": "Eu", "codopant": "Ga", "share": 75}, "added_cations_1e14_per_cm2": {"Eu": 1.81, "Ga": 5.44}, "method": "Learned potentials made this structure. NEP89 quenched the two films, and PET-MAD relaxed them, and then, with every mass set to 25 u, melted the middle of the stack at 5000 K, held it at 3200 K for 4.5 ps, cooled it to 1400 K in 9 ps and then to 100 K, and relaxed it. r²SCAN in VASP at 420 eV (PAW, Γ point, dipole correction) then relaxed it for up to 12 steps, towards 0.12 eV/Å. Atoms tagged 0 stayed where the potentials put them, and those tagged 2 moved as one body. A threshold shift is the vacuum step of a blank, which is the same stack with a layer of HfO₂, less this stack's. The learned potential is poor for open 4f shells, so it melted Y in place of Eu, and only the DFT relaxation tells the two apart. There Eu is trivalent, with its 4f electrons held in the core, so their levels are left out of the gap. Our DFT code has no PAW file of Eu, Gd or Yb with 4f in the core, so VASP calculated these cells. The undoped ones are our DFT code's.", "check_against_measurements": "This method missed its check: for six elements, differences between mean shifts were 0.32 V off, where 0.25 was allowed and predicting no change gives 0.44. That supports a large change's direction, and not its size. The other quantities are unchecked. No measured shift was compared for Eu. No measured shift was compared for Ga.", "limits": "There is no silicon channel, gate metal or fixed charge, and the layer was put at the interface by hand. The potentials have no explicit long-range electrostatics. PET-MAD's energies favour large dipoles more than r²SCAN's do, so it probably exaggerates differences between layers. The slab's free faces can set its gap. The melt's height is fixed by an assumed volume for each oxide, which the added thickness mostly repeats.", "note": "This is one small glass. Its step scatters from glass to glass by 0.6 to 1.2 V, depending on the layer, so only the mean of many is a prediction. A state's shares are of its weight inside VASP's PAW spheres, and another division would give other shares.", "zero_of_the_shifts": "The blank only adds HfO₂ to HfO₂, which should shift nothing, yet its vacuum step lies 0.26 ± 0.05 V from that of the stack with no layer, for an unknown cause. So the zero of these shifts is unsure by about that much, and those from the blank were mostly more negative than the measured ones. This layer's mean shift is negative from the blank and positive from the stack with no layer, so the calculation doesn't show which way it moves a threshold.", "threshold_shift_of_all_cells_V": {"mean": -0.096, "standard_error": 0.076, "cells": 128, "mean_from_the_stack_with_no_layer": 0.169}, "r2SCAN": {"vacuum_step_hafnia_less_silica_eV": -2.088, "slab_gap_eV": 3.916, "highest_filled_state_shares": {"O": 0.98, "Si": 0.0, "Hf": 0.0, "Ga": 0.0, "Eu": 0.02}, "lowest_empty_state_shares": {"O": 0.14, "Si": 0.0, "Hf": 0.84, "Ga": 0.0, "Eu": 0.01}, "threshold_shift_V": 0.706, "largest_force_left_eV_per_angstrom": 0.2, "dopants": {"Eu": {"effective_coordination_number": 4.52, "oxygen_bond_angstrom": 2.269, "share_of_its_oxygens_on_Si": 0.6, "share_of_its_oxygens_on_Hf": 0.8}, "Ga": {"effective_coordination_number": 4.1, "oxygen_bond_angstrom": 1.871, "share_of_its_oxygens_on_Si": 0.41, "share_of_its_oxygens_on_Hf": 0.64}}, "Si_O_Si_bridges": 38, "oxygens_on_one_Si": 20, "O_O_bonds": 0}, "structure_from_the_learned_potentials": {"cell_angstrom": [10.5, 10.5, 29.0], "elements": "O O O O O O O O Si O Si O O O Si O Si O O Si O Si O O Si Si Si O O O Si O O O Si O Si O O O Si O O O O O O O O Si Si Si Si O Si O O O O Si O O Si O Si O Si O O O Si Si Hf O O Hf Hf O O O O Hf O O O O O Hf O Hf O O O O Hf O O Hf O Hf O Hf O O O O O O Hf O O O O Hf Hf Hf O Hf O O Hf O O O Hf O Hf O O O Hf Hf O O Hf O Hf O O O Hf O Hf O O O Ga Ga Eu O O O O O Ga O O O Ga Ga O O Eu Ga", "tags": "00101010110110110010100000011110010101010110100010100010111100111010101121212222121221211112112121121212221122221211212211212212212211211112121111111111111111111111", "positions_angstrom": [[5.346, 7.885, 5.738], [6.791, 5.822, 6.139], [6.823, 1.821, 10.302], [0.037, 2.566, 6.954], [1.914, 6.6, 14.952], [3.437, 4.273, 8.373], [3.721, 5.273, 13.303], [1.665, 0.792, 5.986], [4.25, 9.393, 11.604], [8.301, 3.691, 12.506], [1.586, 2.216, 6.748], [7.257, 4.664, 10.185], [0.248, 9.607, 11.013], [2.336, 8.826, 7.485], [7.992, 0.87, 9.742], [1.979, 3.496, 10.35], [7.77, 0.373, 6.587], [4.191, 5.452, 6.115], [1.798, 4.206, 16.248], [1.474, 7.513, 7.961], [5.692, 3.166, 11.966], [8.383, 5.905, 6.408], [7.542, 0.557, 8.183], [5.347, 9.317, 7.935], [9.937, 8.491, 6.198], [5.214, 8.133, 9.049], [2.143, 9.734, 6.124], [3.502, 2.106, 12.391], [7.218, 8.362, 12.198], [4.214, 8.481, 10.246], [10.162, 0.493, 11.674], [5.153, 6.782, 8.134], [8.458, 3.424, 8.274], [2.803, 10.107, 11.631], [2.932, 2.97, 9.188], [5.246, 0.215, 11.498], [5.375, 6.476, 6.537], [9.19, 7.621, 10.477], [8.534, 5.994, 8.034], [4.401, 8.413, 12.906], [9.028, 3.075, 6.776], [9.669, 2.686, 14.578], [9.849, 4.905, 10.025], [8.937, 9.77, 6.288], [0.689, 7.164, 12.084], [9.098, 7.178, 5.662], [3.725, 9.862, 5.683], [1.899, 6.135, 7.181], [9.445, 1.353, 10.43], [8.52, 4.809, 9.144], [7.768, 8.395, 10.706], [2.922, 4.879, 6.942], [5.168, 9.394, 6.306], [10.449, 7.977, 7.653], [9.112, 4.001, 13.91], [0.84, 8.941, 5.419], [6.67, 7.838, 9.692], [0.983, 1.289, 12.309], [7.975, 9.931, 10.408], [2.518, 0.847, 12.626], [6.382, 10.398, 5.873], [2.355, 1.893, 8.135], [0.249, 8.022, 10.743], [4.262, 2.208, 9.817], [7.063, 0.318, 16.646], [8.192, 1.866, 6.079], [5.321, 1.781, 10.946], [2.261, 3.598, 6.151], [1.331, 7.42, 9.617], [8.988, 4.465, 5.924], [2.278, 5.749, 16.269], [6.991, 4.272, 11.73], [3.824, 2.395, 23.155], [1.162, 9.417, 17.406], [2.535, 4.148, 23.525], [0.163, 7.233, 14.085], [1.159, 4.146, 22.056], [0.037, 9.397, 21.759], [7.816, 5.89, 21.565], [7.811, 9.392, 21.564], [8.724, 5.07, 17.946], [3.821, 9.395, 23.156], [2.912, 0.24, 14.128], [5.29, 5.896, 21.758], [4.975, 7.645, 23.577], [4.397, 5.914, 18.808], [2.563, 9.395, 21.573], [4.83, 7.463, 17.56], [6.745, 4.1, 19.864], [7.509, 2.33, 19.22], [6.945, 0.583, 19.967], [7.781, 7.644, 23.517], [3.256, 0.514, 16.555], [6.448, 5.545, 12.511], [1.158, 7.648, 22.057], [9.423, 2.272, 18.626], [2.53, 0.645, 23.527], [0.045, 7.94, 18.222], [1.193, 7.583, 19.914], [3.827, 5.895, 23.153], [1.485, 2.217, 17.925], [6.41, 4.146, 22.05], [8.882, 7.427, 19.303], [10.222, 7.648, 23.581], [4.977, 4.145, 23.578], [2.533, 7.648, 23.529], [8.671, 7.194, 14.296], [1.594, 4.286, 19.778], [9.07, 9.395, 23.148], [2.567, 5.899, 21.572], [0.039, 2.397, 21.759], [5.286, 9.397, 21.76], [4.013, 0.666, 19.69], [9.071, 2.396, 23.149], [4.202, 6.941, 14.278], [0.081, 0.689, 17.836], [4.973, 0.646, 23.58], [2.826, 2.187, 19.5], [7.78, 0.648, 23.513], [10.22, 0.646, 23.577], [8.066, 6.268, 16.092], [6.145, 0.238, 15.316], [7.782, 4.148, 23.526], [6.41, 7.672, 19.919], [6.403, 0.647, 22.048], [7.813, 2.404, 21.565], [7.652, 9.224, 19.424], [0.042, 5.898, 21.764], [10.224, 4.144, 23.579], [1.378, 0.515, 19.799], [1.156, 0.646, 22.055], [9.071, 5.894, 23.151], [6.719, 9.484, 17.609], [3.521, 8.241, 18.901], [6.405, 7.647, 22.047], [9.865, 7.112, 16.497], [2.644, 6.146, 19.52], [1.552, 6.23, 17.701], [6.13, 6.876, 14.883], [2.565, 2.393, 21.574], [7.478, 5.942, 19.319], [5.287, 2.397, 21.76], [3.133, 2.552, 16.447], [6.818, 1.685, 17.505], [0.599, 0.963, 15.838], [3.882, 6.046, 16.301], [9.6, 0.886, 14.669], [4.266, 3.542, 13.288], [0.804, 4.849, 11.431], [9.256, 0.253, 12.996], [8.144, 4.654, 15.048], [4.089, 8.517, 15.814], [0.737, 9.011, 14.518], [8.669, 0.326, 16.24], [2.898, 9.745, 19.706], [6.669, 6.609, 17.536], [4.319, 2.955, 14.99], [10.332, 5.032, 13.506], [1.764, 10.023, 15.637], [4.424, 10.283, 15.288], [9.481, 9.737, 18.731], [3.957, 3.043, 18.117], [0.207, 4.06, 17.986], [7.13, 7.008, 13.307]]}, "structure_after_r2SCAN": {"cell_angstrom": [10.5, 10.5, 29.0], "elements": "O O O O O O O O Si O Si O O O Si O Si O O Si O Si O O Si Si Si O O O Si O O O Si O Si O O O Si O O O O O O O O Si Si Si Si O Si O O O O Si O O Si O Si O Si O O O Si Si Hf O O Hf Hf O O O O Hf O O O O O Hf O Hf O O O O Hf O O Hf O Hf O Hf O O O O O O Hf O O O O Hf Hf Hf O Hf O O Hf O O O Hf O Hf O O O Hf Hf O O Hf O Hf O O O Hf O Hf O O O Ga Ga Eu O O O O O Ga O O O Ga Ga O O Eu Ga", "tags": "00101010110110110010100000011110010101010110100010100010111100111010101121212222121221211112112121121212221122221211212211212212212211211112121111111111111111111111", "positions_angstrom": [[5.346, 7.885, 5.738], [6.791, 5.822, 6.139], [6.813, 1.85, 10.28], [0.037, 2.566, 6.954], [1.635, 6.554, 14.693], [3.437, 4.273, 8.373], [3.382, 5.306, 13.011], [1.665, 0.792, 5.986], [4.147, 9.458, 11.52], [8.112, 3.662, 12.387], [1.586, 2.216, 6.748], [7.179, 4.681, 10.084], [0.204, 9.627, 10.876], [2.336, 8.826, 7.485], [7.981, 0.916, 9.696], [1.974, 3.478, 10.344], [7.77, 0.373, 6.587], [4.191, 5.452, 6.115], [1.531, 4.138, 15.92], [1.474, 7.513, 7.961], [5.55, 3.168, 11.874], [8.383, 5.905, 6.408], [7.542, 0.557, 8.183], [5.347, 9.317, 7.935], [9.937, 8.491, 6.198], [5.214, 8.133, 9.049], [2.143, 9.734, 6.124], [3.305, 2.131, 12.377], [6.976, 8.496, 12.105], [4.199, 8.463, 10.232], [10.058, 0.488, 11.523], [5.153, 6.782, 8.134], [8.458, 3.424, 8.274], [2.723, 10.208, 11.418], [2.932, 2.97, 9.188], [5.186, 0.242, 11.469], [5.375, 6.476, 6.537], [9.108, 7.64, 10.547], [8.534, 5.994, 8.034], [4.184, 8.508, 12.858], [9.028, 3.075, 6.776], [9.439, 2.675, 14.505], [9.806, 4.913, 10.089], [8.937, 9.77, 6.288], [0.585, 7.226, 12.101], [9.098, 7.178, 5.662], [3.725, 9.862, 5.683], [1.899, 6.135, 7.181], [9.434, 1.415, 10.297], [8.52, 4.809, 9.144], [7.711, 8.465, 10.686], [2.922, 4.879, 6.942], [5.168, 9.394, 6.306], [10.449, 7.977, 7.653], [8.861, 3.974, 13.802], [0.84, 8.941, 5.419], [6.693, 7.875, 9.622], [0.815, 1.318, 12.193], [8.004, 9.988, 10.397], [2.339, 0.869, 12.482], [6.382, 10.398, 5.873], [2.355, 1.893, 8.135], [0.186, 8.025, 10.717], [4.248, 2.18, 9.767], [6.672, 0.307, 16.305], [8.192, 1.866, 6.079], [5.311, 1.773, 10.88], [2.261, 3.598, 6.151], [1.286, 7.4, 9.622], [8.988, 4.465, 5.924], [1.988, 5.681, 15.997], [6.832, 4.277, 11.602], [3.252, 2.356, 22.786], [0.918, 9.418, 17.452], [1.963, 4.11, 23.156], [-0.194, 7.209, 14.011], [0.587, 4.108, 21.686], [-0.535, 9.359, 21.39], [7.244, 5.852, 21.196], [7.239, 9.353, 21.195], [8.208, 5.003, 17.686], [3.249, 9.356, 22.787], [2.592, 0.136, 13.942], [4.718, 5.857, 21.388], [4.403, 7.606, 23.207], [3.973, 5.818, 18.545], [1.991, 9.357, 21.204], [4.422, 7.414, 17.392], [6.221, 4.059, 19.534], [7.012, 2.315, 18.876], [6.436, 0.559, 19.598], [7.209, 7.605, 23.148], [3.003, 0.518, 16.32], [6.214, 5.545, 12.337], [0.586, 7.609, 21.688], [8.937, 2.225, 18.315], [1.958, 0.607, 23.158], [-0.443, 7.908, 17.958], [0.679, 7.524, 19.581], [3.255, 5.856, 22.784], [1.094, 2.171, 17.596], [5.838, 4.108, 21.681], [8.393, 7.39, 19.005], [9.649, 7.609, 23.211], [4.405, 4.107, 23.209], [1.961, 7.61, 23.16], [8.297, 7.17, 14.116], [1.044, 4.258, 19.448], [8.497, 9.356, 22.779], [1.994, 5.86, 21.203], [-0.533, 2.359, 21.39], [4.713, 9.359, 21.391], [3.34, 0.497, 19.292], [8.499, 2.358, 22.78], [3.812, 6.95, 14.091], [-0.386, 0.691, 17.621], [4.401, 0.608, 23.211], [2.328, 2.12, 19.197], [7.208, 0.609, 23.144], [9.648, 0.608, 23.208], [7.623, 6.212, 15.829], [5.822, 0.188, 14.936], [7.21, 4.11, 23.157], [5.881, 7.664, 19.529], [5.83, 0.608, 21.679], [7.241, 2.366, 21.196], [7.167, 9.197, 19.081], [-0.53, 5.86, 21.395], [9.652, 4.106, 23.21], [0.711, 0.562, 19.538], [0.584, 0.608, 21.686], [8.499, 5.856, 22.782], [6.301, 9.481, 17.268], [3.03, 8.079, 18.691], [5.833, 7.608, 21.678], [9.486, 6.958, 16.268], [2.201, 6.099, 19.191], [1.191, 6.166, 17.373], [5.734, 6.838, 14.664], [1.993, 2.354, 21.204], [6.983, 5.886, 19.0], [4.715, 2.359, 21.391], [2.877, 2.551, 16.226], [6.377, 1.674, 17.148], [0.258, 0.83, 15.694], [3.58, 6.0, 16.055], [9.328, 0.853, 14.481], [4.072, 3.615, 13.128], [0.863, 4.874, 11.494], [9.108, 0.206, 12.81], [7.784, 4.572, 14.871], [3.663, 8.482, 15.657], [0.408, 8.917, 14.6], [8.286, 0.32, 15.979], [2.131, 9.628, 19.192], [6.241, 6.592, 17.243], [4.105, 3.098, 14.866], [10.064, 5.054, 13.5], [1.529, 9.972, 15.581], [4.114, 10.191, 15.017], [8.992, 9.655, 18.341], [3.562, 3.021, 17.953], [-0.241, 4.04, 17.553], [6.744, 7.082, 13.112]]}, "run_times": ["melt and quench of 2 cells with the learned potential PET-MAD, 64 runs (164 atoms): 3,142 to 5,667 s each on 4 vCPUs (AMD EPYC).", "r²SCAN relaxation in VASP, 128 runs (164 atoms): 1,102 to 7,473 s each on 16 vCPUs (AMD EPYC, Intel Xeon).", "HSE06 single point in VASP, 4 runs (164 atoms): 1,458 to 1,995 s each on 16 vCPUs (AMD EPYC, Intel Xeon)."]}